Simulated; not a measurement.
{"formula": "C6H5AgN2O2S", "space_group": "P2_12_12_1", "property": "effective masses", "method": {"name": "r²SCAN+rVV10 without spin–orbit coupling or phonons, as the bare bands' conductivity masses, averaged over each edge's carriers at 300 K", "program": "The DFT code and BoltzTraP2 26.3.1"}, "notes": ["The layers lie in the ab plane.", "A carrier's mass is the harmonic mean over directions.", "The distance to the next band is the least at one k-point, among the states within 0.1 eV of the edge.", "A density-of-states mass gives the effective density of states at 300 K, and can lie under the conductivity mass where a band isn't parabolic.", "Coordinates of k are in the reciprocal axes of the conventional cell.", "The remaining notes are on the crystal's structure and ground state.", "r²SCAN+rVV10 puts Cu's and Ag's filled d levels too high, so such a compound's gap is typically 0.6 to 1.1 eV too narrow, and can close."], "caution": "Some of these results are doubtful; see the notes after them.", "structure": {"cell": {"a": 4.956, "b": 7.248, "c": 19.721}, "sites": [["Ag", "4a", 0.0837, 0.1243, 0.2022], ["C", "4a", 0.0165, 0.5849, 0.0159], ["C", "4a", 0.0366, 0.3214, 0.6702], ["C", "4a", 0.121, 0.6403, 0.8256], ["C", "4a", 0.1263, 0.9711, 0.3833], ["C", "4a", 0.2189, 0.4524, 0.0127], ["C", "4a", 0.2325, 0.3285, 0.0661], ["O", "4a", 0.0178, 0.5039, 0.854], ["O", "4a", 0.1614, 0.3599, 0.2918], ["N", "4a", 0.0591, 0.3361, 0.118], ["N", "4a", 0.1553, 0.0963, 0.4322], ["H", "4a", 0.0054, 0.1858, 0.5243], ["H", "4a", 0.1367, 0.3309, 0.6212], ["H", "4a", 0.1174, 0.7801, 0.5693], ["H", "4a", 0.1929, 0.3211, 0.7096], ["H", "4a", 0.1442, 0.5529, 0.47], ["S", "4a", 0.1552, 0.0276, 0.8138]], "relaxed_in": "r²SCAN+rVV10", "starting_structure": "a measured one from the Crystallography Open Database"}, "values": {"electron_mass_mₑ": 6.5, "electron_masses_by_direction_mₑ": {"along a": 3.3, "along c": 10, "along b": 17}, "electron_mass_within_layers_mₑ": 5.5, "electron_density_of_states_mass_mₑ": 7.3, "effective_density_of_conduction_states_at_300_K_per_cm3": 5e+20, "conduction_bottom_at": "near k = (0.38, 0, 0)", "distance_to_the_next_conduction_band_eV": 0.0, "hole_mass_mₑ": 19, "hole_masses_by_direction_mₑ": {"along b": 11, "along c": 25, "along a": 34}, "hole_mass_within_layers_mₑ": 17, "hole_density_of_states_mass_mₑ": 14, "effective_density_of_valence_states_at_300_K_per_cm3": 1.4e+21, "valence_top_at": "near k = (0.29, 0, 0)", "distance_to_the_next_valence_band_eV": 0.0}, "ground_state": {"method": "r²SCAN+rVV10", "program": "dft", "energy_above_hull_meV_per_atom": 267, "magnetic_order": "none"}, "notes_on_the_results": {"notes": ["The interpolation failed our checks on a uniform k-mesh of 84 points, so these masses are from one of 192, with any finer points near the band edges.", "The remaining notes are on the crystal's structure and ground state.", "Its volume ends 5% smaller than in the measured structure from which it began. The calculation leaves out thermal and zero-point expansion."], "on_the_method": {"known_error": "We have no test on bands as narrow as its electrons' and holes', whose masses depend strongly on the functional, and whose real carriers often hop as small polarons."}}, "run_times": {"this_property": ["r²SCAN+rVV10 single point with band energies, 14 runs (68 atoms, 16 k-points): from 14 s (bands at 2 k-points) to 11 min (bands at 320 k-points) on 16 vCPUs, summing to 40 min.", "BoltzTraP2, band interpolation and Boltzmann transport, 2 runs (68 atoms, 12 bands): 10 s (216 irreducible k-points) and 34 s (1,040 irreducible k-points) on 4 vCPUs (AMD EPYC).", "Together these used 11 vCPU-hours."]}}